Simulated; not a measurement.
{"formula": "Sc3Al5O12", "space_group": "Ia-3d", "property": "Bader charges", "method": {"name": "r²SCAN, with Bader's analysis of the density", "program": "our DFT code", "known_error": "In our tests on over 100 crystals, our DFT code's and VASP's mean charges of an element differed by 0.01 e in the median, and by about 0.3 e at most, in perchlorates, where our DFT code's match a calculation with all the electrons."}, "notes": ["A Bader charge is not an oxidation state: in a salt it's usually smaller, and in an alloy it also counts how the atoms share the space.", "Our own script averages the atoms' charges, and gives any maximum of the density on a bond between two like atoms of a non-metal or metalloid to those atoms.", "The remaining notes are on the crystal's structure and ground state.", "The gap in r²SCAN is typically 20 to 30% too narrow, by our tests."], "structure": {"cell": {"a": 11.671}, "sites": [["Sc", "24c", 0.125, 0, 0.25], ["Al", "16a", 0, 0, 0], ["Al", "24d", 0.375, 0, 0.25], ["O", "96h", 0.0273, 0.0547, 0.6508]], "relaxed_in": "r²SCAN", "starting_structure": "a calculated one from the Alexandria database"}, "values": {"mean_charges_e": {"Sc": 2.15, "Al": 2.57, "O": -1.61}, "mean_basin_volumes_Å3": {"Sc": 8.5, "Al": 3.3, "O": 13.1}}, "ground_state": {"method": "r²SCAN", "program": "our DFT code", "energy_above_hull_meV_per_atom": 27, "magnetic_order": "none"}, "run_times": {"this_property": ["Our DFT code, r²SCAN single point with Bader charges (80 atoms, 4×4×4 k-mesh): 31 s on 16 vCPUs (AMD EPYC)."]}}